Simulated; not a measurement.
{"formula": "LiNiInF6", "space_group": "P4_2nm", "property": "orbital make-up of the electronic states", "method": {"name": "r²SCAN+U (U = 2.4 eV on Ni), with Löwdin's projections of the states", "program": "our DFT code", "known_error": "In our tests on eleven compounds of Cr to Ni, VASP's U, which acts on other orbitals than our DFT code's, gave the d states 1 to 9 points more of the valence edge, in one made the lowest empty state another band's, and moved the d states' centre up by up to 0.4 eV and the anion's p down by up to 0.6 in the five where those were compared, while another choice of orbitals often changes a share by 10 to 60% of itself."}, "notes": ["Our DFT code projects the states on free atoms' orbitals, made orthogonal by Löwdin's method, and our own script averages over energy, so counts and shares are approximate.", "A shell's centre is the mean energy of the middle 80% of its filled states, over all its element's atoms, and its marks are the means around their 10% and 90% points. Its count includes its share of the bonds, so a formally empty shell has one too.", "What a shell has below the lowest energy that is counted, as in the 2s bands of N, O and F, is left out, so its count can be short.", "Energies are from the valence-band top, and states are counted down to −12 eV, or −17 for In 5s. A shell may have gaps between its marks, so its centre is a mean and needn't be a level. Weight in a distant band can pull a mark far out, and the centre too.", "The U lowers the filled states of the shell that it acts on and raises the empty ones, so these figures depend on its size.", "The shares of the highest filled and the lowest empty state are means over any states that are degenerate with them. Those within 0.3 eV can differ, since a flatter band nearby can outweigh that state.", "These states are calculated without spin–orbit coupling, which would split In 5p.", "The remaining notes are on the crystal's structure and ground state.", "In our tests on five chlorides and bromides, the gap in r²SCAN with a U was up to 1.5 eV too narrow. We have tested no fluoride, whose gap may be several eV too narrow.", "r²SCAN+U can choose the wrong magnetic order, or give one to a crystal that really has none."], "caution": "Some of these results are doubtful; see the notes after them.", "values": {"filled_shells": {"Ni 3d": {"electrons_per_atom": 8.1, "centre_eV": -1.32, "lower_mark_eV": -4.3, "upper_mark_eV": -0.1}, "In 5s": {"electrons_per_atom": 0.4, "centre_eV": -5.25, "lower_mark_eV": -5.6, "upper_mark_eV": -3.3}, "In 5p": {"electrons_per_atom": 0.5, "centre_eV": -3.68, "lower_mark_eV": -4.7, "upper_mark_eV": -2.0}, "F 2p": {"electrons_per_atom": 5.7, "centre_eV": -2.64, "lower_mark_eV": -4.5, "upper_mark_eV": -1.2}}, "shares_within_0.3_eV_of_the_valence_band_top_percent": {"Ni 3d": 76, "F 2p": 23, "the rest": 1}, "shares_within_0.3_eV_of_the_conduction_band_bottom_percent": {"In 5s": 37, "F 2p": 11, "In 5p": 1, "Ni 3d": 1, "the rest": 50}, "shares_of_the_highest_filled_state_percent": {"Ni 3d": 76, "F 2p": 23}, "shares_of_the_lowest_empty_state_percent": {"In 5s": 36, "F 2p": 9, "the rest": 55}}, "structure": {"cell": {"a": 4.749, "c": 9.387}, "sites": [["Li", "2a", 0, 0, 0], ["Ni", "2a", 0, 0, 0.3312], ["In", "2a", 0, 0, 0.6658], ["F", "4c", 0.1908, 0.1908, 0.1667], ["F", "4c", 0.1976, 0.1976, 0.4938], ["F", "4c", 0.2018, 0.2018, 0.8339]], "relaxed_in": "r²SCAN+U (U = 2.4 eV on Ni)", "starting_structure": "a calculated one from the Alexandria database"}, "ground_state": {"method": "r²SCAN+U", "program": "our DFT code", "energy_above_hull_meV_per_atom": 8, "magnetic_order": "antiferromagnetic"}, "notes_on_the_results": {"notes": ["The rest of the states lies in shells that aren't named, such as most elements' outer s, or in no orbital, as between the atoms. At the conduction-band bottom it is so large that the named shells are a poor description. Most metals' empty p shells aren't projected on, so their neighbours' counts and shares take in part of that weight."]}, "run_times": {"this_property": ["Our DFT code, r²SCAN+U single point with density of states (36 atoms, 54 k-points, 432-point k-mesh for the density of states, spin-polarised): 7.5 min on 16 vCPUs (Intel Xeon)."]}}